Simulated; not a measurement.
{"what": "The passage of one Mg atom through monolayer 1T-PtSe₂ with two Se vacancies, one in each face and as close as they can be.", "series": ["Metals through monolayer 1T-PtSe₂ with two Se vacancies, one in each face and as close as they can be (the metal changes)", "Mg through openings in monolayer 1T-PtSe₂ (the opening changes)", "Mg through sheets with two chalcogen vacancies, one in each face and as close as they can be (the sheet changes)"], "method": "Plane-wave PAW DFT in our DFT code, with a smooth cutoff about 570 eV, Gaussian smearing of 0.01 eV, a dipole correction and a search for lower electronic states at each minimum and top. Structures, and every value that names no other method, are from r²SCAN+rVV10 on Γ alone, at its own lattice constant. The values of HSE06+rVV10, rev-vdW-DF2, RPBE are single points at those structures, and not their own minima or saddles. HSE06's rVV10 has our DFT code's own fitted damping. RPBE has no dispersion. Each value under energies includes the change that r²SCAN+rVV10 gave on a Γ-centred 3×3 k-mesh. The periodic cell is neutral, with one guest, and the sheet free-standing, with no substrate, metal film or field. Energies are static, with no zero-point or thermal terms, and with collinear spin and no spin–orbit coupling.", "search": "The learned potential PET-MAD-S 1.6 proposed the structures: it dropped the atom on up to ten spots of each face (or of one, where they're alike) and put it at 16 random places in the sheet, all within 3.4 Å of the defect's middle, and relaxed 14 ways through, of which 1 had its minima relaxed in DFT. The minima and tops given here were then relaxed in r²SCAN+rVV10, with every atom free and the cell fixed, the tops by a climbing elastic band. The atom was also dropped into the widest channel in r²SCAN+rVV10 itself. The path is the lowest over all those hops, which may be joined through copies by symmetry. Hops that looked far lower than the highest weren't climbed. No path was tried on which the atom stays behind in place of one of the sheet's, so a lower route may exist. The landings and the path were chosen on the coarser k-mesh. In choosing the deepest minimum, one more within 0.15 eV of the lowest was also compared on the finer one.", "lab_check": "The barriers are unchecked, as we found no measured one for a metal's passage through a known opening. Against related measurements, mostly on supported sheets or bulk crystals, r²SCAN+rVV10 missed two of our marks. Taking a top under the free atom's energy plus 0.3 eV as passable, it gave 4 of 5 reported outcomes (3 of them inferred with DFT's help), but not the only one that was blocked, Au at bilayer silica. For K on graphene it gave a binding 46% (0.46 eV) stronger, and a height just over 7% lower, than those on graphite, against marks of 25% and 7%. It met our marks on 6 bond lengths in graphene's holes (1.2% off on average; 4 are EXAFS fits of N-doped carbon powders) and on adatoms' sites and magnetism (5 of 6 right, but not Co's site).", "known_errors": "The search can miss a lower path or minimum. A second one, with other random starts and twice the effort, moved 5 of 58 random cases' barriers by over 0.1 eV: one down by 0.4 eV (53%), and four up by 8 to 14%. Another learned potential led DFT to a barrier over 0.1 eV lower in 2 of 27 (by 4 to 5%), and to such a deeper minimum in 1 of 28 (by 7% of its binding). Cells about twice as large moved 10 barriers by 0.05 eV on average (1.5% of their mean, but 45% of the smallest), and their binding energies by up to 7%, though the cases that depend most on the k-mesh weren't among them. In 4 cases VASP, on the same structures, differed by up to 0.02 eV in the barrier (at most 8%) and up to 0.13 eV in the binding energy (29% of that one).", "definitions": "A minimum counts if the guest has pulled none of the sheet's atoms from its place and lies within 4.2 Å of the defect's axis, or else only where no other was found. A landing is the lowest such one that an atom dropped from that side relaxed into, which can lie within the sheet, or at which the proposed paths stopped at over 1.8 Å from the middle on that side, if the way from there has the same top. A barrier is the path's top over that landing, so it leaves out the energy to get away again afterwards. The binding energy is the free atom's and the empty sheet's, less that of the deepest minimum that counts, which needn't lie on the path. A height is over the sheet's middle plane, as that lies about the atom. The solid metal is hcp Mg.", "empty_sheet": {"cell": "Pt16Se30", "unstrained_lattice_constant_A": 3.684, "faces_are_alike": true, "widest_straight_channel_radius_to_the_nuclei_A": 2.01, "cell_moment_muB": {"r²SCAN+rVV10": 0.0, "HSE06+rVV10": 0.0, "rev-vdW-DF2": 0.0, "RPBE": 0.0}, "highest_filled_and_lowest_empty_level_from_the_upper_vacuum_eV": {"r²SCAN+rVV10": [-5.62, -4.86], "HSE06+rVV10": [-5.77, -4.76]}, "about": "This is the lowest form that was found from starts near the plain cut. One whose atoms have hopped to other sites could be lower.", "largest_move_as_the_opening_relaxed_A": 0.13}, "free_atom_moment_muB": {"r²SCAN+rVV10": 0.0, "HSE06+rVV10": 0.0, "rev-vdW-DF2": 0.0, "RPBE": 0.0}, "outcome": "In r²SCAN+rVV10 the opening holds the atom 2.2 eV more tightly than the perfect sheet does, so getting away costs more than passing.", "energies": {"barrier_from_above_eV": {"r²SCAN+rVV10": 0.98, "HSE06+rVV10": 1.07, "rev-vdW-DF2": 1.05, "RPBE": 1.08}, "binding_energy_eV": {"r²SCAN+rVV10": 3.22, "HSE06+rVV10": 3.15, "rev-vdW-DF2": 2.66, "RPBE": 2.32}, "top_over_the_free_atom_eV": {"r²SCAN+rVV10": -2.24, "HSE06+rVV10": -2.08, "rev-vdW-DF2": -1.61, "RPBE": -1.24}, "deepest_minimum_over_the_solid_metal_eV": {"r²SCAN+rVV10": -1.41}, "top_over_the_solid_metal_eV": {"r²SCAN+rVV10": -0.43}, "deepest_minimum_over_an_adatom_on_the_perfect_sheet_eV": {"r²SCAN+rVV10": -2.24, "HSE06+rVV10": -2.34, "rev-vdW-DF2": -1.95, "RPBE": -1.98}, "top_over_an_adatom_on_the_perfect_sheet_eV": {"r²SCAN+rVV10": -1.27, "HSE06+rVV10": -1.27, "rev-vdW-DF2": -0.9, "RPBE": -0.9}}, "agreement": {"barrier_from_above": "The 4 functionals span 0.10 eV (10% of r²SCAN+rVV10's value), and agree on the sign.", "binding_energy": "The 4 functionals span 0.90 eV (28% of r²SCAN+rVV10's value), and agree on the sign.", "top_over_the_free_atom": "The 4 functionals span 1.00 eV (45% of r²SCAN+rVV10's value), and agree on the sign."}, "rates": {"about": "log₁₀ of the passages a second of an atom at the upper landing, by Arrhenius's law with an assumed, and not calculated, attempt frequency of 10¹³ per second. It leaves out getting away on the far side, and the atom's leaving by easier ways.", "at_100_C": {"r²SCAN+rVV10": -0.2, "HSE06+rVV10": -1.5, "rev-vdW-DF2": -1.2, "RPBE": -1.6, "spread_in_decades": 1.4}, "at_400_C": {"r²SCAN+rVV10": 5.7, "HSE06+rVV10": 5.0, "rev-vdW-DF2": 5.1, "RPBE": 4.9, "spread_in_decades": 0.7}}, "landing_from_above": {"height_A": 1.35, "nearest_neighbours_A": {"Pt": [2.49, 2.73], "Se": [2.54, 2.73]}, "guest_hirshfeld_moment_muB": 0.0, "guest_bader_charge_e": 1.62, "sheet_bonds_opened": ["Pt–Se from 2.51 to 3.97 Å"], "largest_move_of_a_sheet_atom_A": 0.78, "cell_moment_muB": {"r²SCAN+rVV10": 0.0, "HSE06+rVV10": 0.0, "rev-vdW-DF2": 0.0, "RPBE": 0.0}, "highest_filled_and_lowest_empty_level_from_the_upper_vacuum_eV": {"r²SCAN+rVV10": [-5.25, -4.61], "HSE06+rVV10": [-5.46, -4.51]}}, "top_of_the_path": {"height_A": 0.01, "nearest_neighbours_A": {"Se": [2.44, 2.44, 2.57, 2.58], "Pt": [2.51, 2.66]}, "guest_hirshfeld_moment_muB": 0.0, "guest_bader_charge_e": 1.64, "sheet_bonds_opened": ["Pt–Se from 2.51 to 4.26 Å", "Pt–Se from 2.51 to 4.24 Å"], "sheet_bonds_made": ["Pt–Pt from 3.42 to 2.53 Å"], "largest_move_of_a_sheet_atom_A": 1.14, "cell_moment_muB": {"r²SCAN+rVV10": 0.0, "HSE06+rVV10": 0.0, "rev-vdW-DF2": 0.0, "RPBE": 0.0}, "highest_filled_and_lowest_empty_level_from_the_upper_vacuum_eV": {"r²SCAN+rVV10": [-5.38, -5.09], "HSE06+rVV10": [-5.6, -4.98]}, "energy_of_bending_the_sheet_alone_eV": 2.34}, "path": {"about": "From above to below, in r²SCAN+rVV10, without the finer mesh. Energies count from the landing from above, and the images' include the smearing's entropy.", "steps": [{"minimum_eV": 0.0, "height_A": 1.35, "nearest_neighbours_A": {"Pt": [2.49, 2.73], "Se": [2.54, 2.73]}}, {"hop": "climbed", "top_eV": 0.38, "images_height_A": [1.35, 1.53, 1.64, 1.55, 1.24], "images_eV": [0.0, 0.18, 0.38, 0.19, 0.07], "images_cell_moment_muB": [0, 0, 0, 0, 0]}, {"minimum_eV": 0.07, "height_A": 1.24, "nearest_neighbours_A": {"Se": [2.47, 2.5, 2.77], "Pt": [2.47]}}, {"hop": "climbed", "top_eV": 0.97, "images_height_A": [1.24, 0.75, 0.3, 0.01, -0.39, -0.8, -1.46, -1.64, -1.35], "images_eV": [0.07, 0.27, 0.66, 0.97, 0.62, 0.23, 0.13, 0.38, 0.0], "images_cell_moment_muB": [0, 0, 0, 0, 0, 0, 0, 0, 0], "its_dips_relaxed": [{"minimum_eV": 0.07, "height_A": -1.23, "nearest_neighbours_A": {"Se": [2.47, 2.5, 2.77], "Pt": [2.47]}}]}, {"minimum_eV": 0.0, "height_A": -1.35, "nearest_neighbours_A": {"Pt": [2.49, 2.73], "Se": [2.54, 2.73]}}], "crosses_this_far_from_the_axis_A": 3.1}, "structures": {"about": "Cartesian positions in Å, from r²SCAN+rVV10, of the guest and of 24 of the sheet's atoms about its way.", "cell": [[14.737, 0.0, 0.0], [-7.368, 12.763, 0.0], [0.0, 0.0, 17.0]], "empty": ["Pt -0.85 1.48 0.00", "Pt -2.74 4.75 0.00", "Se -0.89 3.64 1.27", "Se -2.71 2.59 -1.27", "Pt 0.85 -1.48 0.00", "Se 2.71 -2.59 1.27", "Se 0.89 -3.64 -1.27", "Pt 2.72 1.57 -0.09", "Se 4.52 0.53 1.29", "Se 2.66 -0.51 -1.37", "Pt 0.90 4.73 -0.05", "Se 2.72 3.66 1.29", "Se 0.89 2.56 -1.37", "Se -0.93 5.83 -1.37", "Se 4.64 2.68 -1.32", "Se 2.77 5.84 -1.33", "Se -4.64 -2.68 1.32", "Pt -4.55 1.58 0.05", "Se -2.66 0.51 1.37", "Se -4.52 -0.53 -1.29", "Se -4.58 3.72 1.37", "Pt -2.72 -1.57 0.09", "Se -0.89 -2.56 1.37", "Se -2.72 -3.66 -1.29"], "landing_from_above": ["Mg 0.39 2.02 1.26", "Pt -0.97 0.87 -0.48", "Pt -2.73 4.76 0.12", "Se -0.89 4.16 1.74", "Se -2.64 2.59 -1.19", "Pt 0.88 -1.37 -0.03", "Se 2.76 -2.62 1.29", "Se 0.88 -3.58 -1.29", "Pt 2.73 1.52 -0.04", "Se 4.56 0.52 1.30", "Se 2.73 -0.51 -1.38", "Pt 0.89 4.75 0.04", "Se 2.73 3.64 1.38", "Se 0.84 2.44 -1.39", "Se -0.93 5.80 -1.28", "Se 4.66 2.69 -1.33", "Se 2.74 5.76 -1.34", "Se -4.63 -2.71 1.27", "Pt -4.58 1.60 0.03", "Se -2.65 0.52 1.24", "Se -4.57 -0.51 -1.33", "Se -4.61 3.71 1.39", "Pt -2.77 -1.57 0.05", "Se -0.87 -2.50 1.30", "Se -2.72 -3.66 -1.34"], "top_of_the_path": ["Mg -1.54 2.67 0.01", "Pt -0.28 0.50 -0.03", "Pt -2.87 4.97 0.00", "Se -1.02 4.31 1.74", "Se -3.21 3.04 -1.73", "Pt 0.97 -1.70 0.02", "Se 2.82 -2.66 1.31", "Se 0.89 -3.76 -1.29", "Pt 2.69 1.53 -0.03", "Se 4.53 0.49 1.33", "Se 2.70 -0.57 -1.36", "Pt 0.84 4.79 0.09", "Se 2.67 3.63 1.37", "Se 0.76 2.48 -1.15", "Se -0.94 5.90 -1.31", "Se 4.62 2.64 -1.26", "Se 2.69 5.74 -1.30", "Se -4.59 -2.68 1.25", "Pt -4.56 1.66 -0.10", "Se -2.50 0.57 1.13", "Se -4.48 -0.50 -1.37", "Se -4.64 3.76 1.31", "Pt -2.67 -1.58 0.02", "Se -0.88 -2.64 1.37", "Se -2.69 -3.69 -1.33"]}, "run_times": ["relaxation with r²SCAN+rVV10 in our DFT code (3 atoms): 9 s on 8 vCPUs (AMD EPYC).", "starting structures, relaxed by the learned potential PET-MAD-S 1.6 (46 atoms): 24 s on 4 vCPUs (AMD EPYC).", "r²SCAN+rVV10 relaxations in our DFT code, with searches for lower electronic states, 24 runs (46 to 47 atoms): 107 to 942 s each on 16 vCPUs (AMD EPYC, Intel Xeon).", "a search for resting places and paths, by the learned potential PET-MAD-S 1.6 (47 atoms): 674 s on 8 vCPUs (Intel Xeon).", "r²SCAN+rVV10 climbing elastic band in our DFT code, with a search for lower electronic states at its top, 2 runs (47 atoms): 476 to 1,080 s each on 16 vCPUs (AMD EPYC, Intel Xeon).", "single points in our DFT code, with searches for lower electronic states, by r²SCAN+rVV10, rev-vdW-DF2, RPBE, 5 runs (1 to 47 atoms): 57 to 1,925 s each on 16 vCPUs (AMD EPYC, AMD EPYC 9755, Intel Xeon).", "HSE06+rVV10 single point in our DFT code, started from r²SCAN+rVV10's, with searches for lower electronic states, 2 runs (47 atoms): 40 to 79 s each on one H100.", "single points in our DFT code, with searches for lower electronic states, by r²SCAN+rVV10 (46 atoms): 435 s on 16 vCPUs (Intel Xeon).", "HSE06+rVV10 single point in our DFT code, started from r²SCAN+rVV10's, with searches for lower electronic states, 2 runs (1 to 46 atoms): 13 to 36 s each on one H200.", "r²SCAN+rVV10 relaxation of the solid metal in our DFT code (2 atoms): 22 s on 8 vCPUs (AMD EPYC)."]}